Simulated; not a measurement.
{"material": "amorphous SiO₂/largely crystalline HfO₂ with an oxide layer of 75% W and 25% Mo", "family": "dipole layers between amorphous silica and largely crystalline hafnia", "design": {"dopant": "W", "codopant": "Mo", "share": 25}, "added_cations_1e14_per_cm2": {"Mo": 1.81, "W": 5.44}, "method": "Learned potentials made this structure. NEP89 quenched the two films, and PET-MAD relaxed them, and then, with every mass set to 25 u, melted the middle of the stack at 5000 K, held it at 3200 K for 4.5 ps, cooled it to 1400 K in 9 ps and then to 100 K, and relaxed it. r²SCAN at 500 eV (PAW, Γ point, dipole correction) then relaxed it for up to 12 steps, towards 0.12 eV/Å. Atoms tagged 0 stayed where the potentials put them, and those tagged 2 moved as one body. The undoped stacks' and crystalline oxides' values were calculated beforehand in the DFT code, with the same PAW files. A threshold shift is the vacuum step of a blank, which is the same stack with a layer of HfO₂, less this stack's.", "check_against_measurements": "This method missed its check: for six elements, differences between mean shifts were 0.32 V off, where 0.25 was allowed and predicting no change gives 0.44. That supports a large change's direction, and not its size. The other quantities are unchecked. No measured shift was compared for Mo. No measured shift was compared for W.", "limits": "There is no silicon channel, gate metal or fixed charge, and the layer was put at the interface by hand. The potentials have no explicit long-range electrostatics. PET-MAD's energies favour large dipoles more than r²SCAN's do, so it probably exaggerates differences between layers. The slab's free faces can set its gap. The melt's height is fixed by an assumed volume for each oxide, which the added thickness mostly repeats.", "note": "This is one small glass. Its step scatters from glass to glass by 0.6 to 1.2 V, depending on the layer, so only the mean of many is a prediction. A state's shares are as the DFT code divides it among the atoms, and another division would give other shares.", "zero_of_the_shifts": "The blank only adds HfO₂ to HfO₂, which should shift nothing, yet its vacuum step lies 0.26 ± 0.05 V from that of the stack with no layer, for an unknown cause. So the zero of these shifts is unsure by about that much, and those from the blank were mostly more negative than the measured ones. This layer's mean shift is negative from the blank and positive from the stack with no layer, so the calculation doesn't show which way it moves a threshold.", "threshold_shift_of_all_cells_V": {"mean": -0.197, "standard_error": 0.074, "cells": 125, "mean_from_the_stack_with_no_layer": 0.069}, "r2SCAN": {"vacuum_step_hafnia_less_silica_eV": -0.717, "slab_gap_eV": 2.364, "highest_filled_state_shares": {"Si": 0.0, "O": 0.95, "Hf": 0.05, "W": 0.0, "Mo": 0.0}, "lowest_empty_state_shares": {"Si": 0.01, "O": 0.37, "Hf": 0.0, "W": 0.06, "Mo": 0.56}, "threshold_shift_V": -1.067, "largest_force_left_eV_per_angstrom": 0.105, "dopants": {"Mo": {"effective_coordination_number": 4.26, "oxygen_bond_angstrom": 1.793, "share_of_its_oxygens_on_Si": 0.11, "share_of_its_oxygens_on_Hf": 0.33}, "W": {"effective_coordination_number": 4.25, "oxygen_bond_angstrom": 1.822, "share_of_its_oxygens_on_Si": 0.21, "share_of_its_oxygens_on_Hf": 0.12}}, "Si_O_Si_bridges": 44, "oxygens_on_one_Si": 8, "O_O_bonds": 0}, "structure_from_the_learned_potentials": {"cell_angstrom": [10.5, 10.5, 31.0], "elements": "Si Si Si O O Si O Si O O O O O Si O Si O Si O O O Si O O Si O O O O O Si Si Si O Si Si O Si O O O O Si O Si O O O O O Si Si O O O Si Si O O O Si O O Si O O O O O O O O O O Hf O Hf Hf Hf O O Hf O O O O O O Hf Hf O Hf Hf O O Hf Hf O O Hf Hf Hf O O O Hf O Hf O Hf Hf O O O O O Hf O O Hf O O O O O O O O O O Hf O O O O O Hf O O Hf O O O Hf O O O O W O O W O O O O O W Mo O Mo W W O O O O O O O O O O O O W", "tags": "01111111100001010101110111110010001100111110011111000000000100001001011121112222112112211221212212122121211122121112112211112121121122212122222111111111111111111111111111111111", "positions_angstrom": [[6.223, 4.49, 6.638], [6.189, 4.342, 9.708], [8.401, 2.513, 10.491], [4.284, 2.937, 12.377], [9.304, 7.396, 13.132], [1.208, 5.503, 10.988], [1.55, 7.08, 10.8], [9.793, 6.057, 18.345], [0.924, 4.99, 9.481], [4.187, 0.811, 5.987], [7.568, 8.087, 6.089], [6.368, 3.982, 8.166], [7.666, 4.291, 5.89], [4.906, 7.204, 12.441], [9.73, 7.758, 7.57], [4.663, 1.382, 12.127], [4.166, 2.169, 8.182], [7.481, 0.49, 12.148], [9.373, 4.705, 7.824], [8.563, 1.674, 11.867], [3.68, 0.398, 12.932], [2.852, 9.527, 12.821], [4.89, 8.663, 6.442], [8.699, 6.12, 15.269], [8.878, 8.47, 12.004], [6.894, 5.75, 9.966], [7.89, 7.818, 10.923], [6.968, 10.391, 10.74], [3.679, 10.112, 8.281], [10.27, 10.38, 7.298], [7.504, 0.173, 9.254], [9.988, 9.17, 8.312], [6.169, 7.696, 6.898], [6.127, 0.39, 8.463], [6.636, 7.326, 10.04], [4.0, 4.372, 11.691], [9.416, 6.224, 5.541], [9.2, 7.764, 6.035], [9.659, 3.437, 10.188], [2.423, 4.637, 11.58], [3.705, 8.152, 12.937], [10.202, 8.914, 11.203], [1.144, 8.629, 10.526], [8.571, 9.499, 8.989], [10.389, 3.931, 8.837], [5.304, 7.634, 10.929], [8.348, 1.545, 9.194], [6.981, 3.27, 10.624], [0.022, 5.308, 12.121], [8.261, 9.743, 12.797], [9.216, 4.729, 6.194], [3.746, 9.859, 6.661], [6.428, 7.874, 8.522], [5.076, 3.48, 6.032], [2.205, 9.547, 6.12], [0.645, 10.102, 5.965], [0.906, 2.618, 6.295], [0.977, 9.071, 8.932], [0.717, 1.18, 5.493], [4.654, 4.379, 10.203], [3.995, 2.358, 6.561], [5.842, 6.102, 6.6], [2.51, 2.918, 6.169], [4.596, 0.791, 8.944], [4.505, 1.034, 10.534], [0.59, 2.769, 7.915], [10.373, 3.712, 5.618], [2.194, 9.544, 11.332], [10.183, 8.895, 5.269], [6.176, 7.454, 13.47], [6.132, 1.087, 12.792], [4.609, 5.62, 12.537], [9.791, 4.626, 23.908], [6.445, 9.06, 20.122], [7.937, 4.788, 20.515], [2.907, 3.63, 20.095], [1.042, 0.491, 24.201], [6.29, 8.4, 25.298], [2.786, 3.153, 25.301], [6.29, 9.873, 23.909], [1.12, 3.26, 21.822], [9.811, 2.322, 21.624], [6.29, 1.901, 23.716], [1.153, 0.744, 22.095], [2.815, 6.152, 20.199], [4.538, 1.856, 25.674], [1.04, 1.861, 25.674], [4.595, 0.743, 21.561], [6.296, 2.162, 21.519], [9.79, 3.155, 25.301], [2.792, 9.876, 23.915], [9.794, 7.453, 21.613], [6.287, 3.152, 25.3], [9.25, 6.373, 19.857], [1.04, 7.109, 25.674], [9.793, 8.404, 25.302], [4.57, 9.749, 20.039], [2.791, 1.904, 23.715], [6.321, 6.148, 20.194], [4.54, 0.49, 24.2], [4.538, 5.738, 24.194], [8.213, 10.061, 20.393], [6.293, 7.15, 23.711], [4.551, 6.025, 22.104], [8.036, 1.857, 25.672], [0.964, 10.074, 20.464], [8.338, 2.638, 16.97], [2.839, 2.174, 21.541], [8.041, 7.107, 25.667], [1.04, 5.743, 24.198], [6.335, 7.516, 21.625], [1.036, 4.304, 25.727], [4.586, 3.269, 21.894], [8.587, 5.14, 17.683], [8.568, 9.992, 18.097], [4.539, 4.298, 25.722], [1.244, 4.742, 20.31], [0.897, 6.001, 21.936], [9.796, 1.906, 23.717], [2.791, 8.402, 25.3], [9.761, 3.847, 20.226], [9.833, 0.924, 20.209], [9.839, 7.47, 17.53], [7.928, 0.752, 22.036], [8.039, 4.299, 25.723], [8.094, 6.02, 22.106], [9.793, 9.876, 23.914], [9.867, 8.876, 20.089], [6.292, 3.643, 20.069], [6.289, 4.623, 23.908], [2.771, 7.504, 21.625], [1.011, 8.563, 21.938], [4.542, 7.105, 25.667], [2.789, 7.153, 23.714], [9.801, 7.155, 23.715], [4.552, 8.186, 18.481], [8.039, 5.738, 24.196], [2.678, 9.011, 20.112], [2.787, 4.626, 23.912], [8.04, 0.488, 24.201], [4.542, 9.546, 25.725], [8.039, 9.548, 25.726], [1.042, 9.552, 25.731], [4.584, 4.844, 20.43], [4.481, 0.633, 18.498], [7.169, 7.84, 17.102], [6.849, 4.215, 15.344], [8.111, 8.576, 21.896], [8.412, 4.263, 15.966], [6.961, 1.189, 19.603], [7.853, 9.026, 15.177], [9.991, 5.83, 13.878], [1.783, 9.56, 14.052], [10.208, 9.392, 15.864], [6.538, 0.464, 16.677], [5.603, 2.878, 17.468], [2.587, 6.94, 16.936], [2.818, 1.136, 17.876], [4.167, 6.766, 17.502], [4.412, 5.243, 18.352], [8.715, 8.77, 16.886], [6.836, 1.747, 17.759], [6.257, 8.04, 15.241], [3.001, 0.414, 16.108], [7.985, 3.297, 21.929], [0.692, 5.335, 18.448], [0.574, 1.422, 15.098], [9.626, 3.998, 14.561], [2.651, 2.776, 17.511], [1.172, 0.14, 17.642], [0.945, 6.277, 14.597], [5.061, 9.222, 15.31], [5.286, 6.607, 15.982], [2.276, 1.103, 19.775], [4.553, 8.515, 21.741], [1.217, 10.452, 15.628]]}, "structure_after_r2SCAN": {"cell_angstrom": [10.5, 10.5, 31.0], "elements": "Si Si Si O O Si O Si O O O O O Si O Si O Si O O O Si O O Si O O O O O Si Si Si O Si Si O Si O O O O Si O Si O O O O O Si Si O O O Si Si O O O Si O O Si O O O O O O O O O O Hf O Hf Hf Hf O O Hf O O O O O O Hf Hf O Hf Hf O O Hf Hf O O Hf Hf Hf O O O Hf O Hf O Hf Hf O O O O O Hf O O Hf O O O O O O O O O O Hf O O O O O Hf O O Hf O O O Hf O O O O W O O W O O O O O W Mo O Mo W W O O O O O O O O O O O O W", "tags": "01111111100001010101110111110010001100111110011111000000000100001001011121112222112112211221212212122121211122121112112211112121121122212122222111111111111111111111111111111111", "positions_angstrom": [[6.223, 4.49, 6.638], [6.223, 4.356, 9.709], [8.414, 2.507, 10.484], [4.29, 2.952, 12.358], [9.345, 7.394, 13.113], [1.216, 5.51, 10.961], [1.536, 7.088, 10.781], [9.894, 6.016, 18.285], [0.942, 4.984, 9.456], [4.187, 0.811, 5.987], [7.568, 8.087, 6.089], [6.368, 3.982, 8.166], [7.666, 4.291, 5.89], [4.938, 7.203, 12.438], [9.73, 7.758, 7.57], [4.677, 1.398, 12.122], [4.166, 2.169, 8.182], [7.495, 0.496, 12.147], [9.373, 4.705, 7.824], [8.584, 1.67, 11.856], [3.697, 0.406, 12.915], [2.876, 9.532, 12.796], [4.89, 8.663, 6.442], [8.836, 6.168, 15.295], [8.902, 8.48, 12.005], [6.967, 5.749, 9.941], [7.915, 7.827, 10.919], [6.982, 10.4, 10.738], [3.679, 10.112, 8.281], [10.27, 10.38, 7.298], [7.507, 0.176, 9.249], [9.988, 9.17, 8.312], [6.169, 7.696, 6.898], [6.127, 0.39, 8.463], [6.67, 7.318, 10.035], [4.018, 4.396, 11.689], [9.416, 6.224, 5.541], [9.2, 7.764, 6.035], [9.67, 3.432, 10.184], [2.445, 4.668, 11.553], [3.741, 8.164, 12.912], [10.213, 8.955, 11.199], [1.149, 8.641, 10.524], [8.571, 9.499, 8.989], [10.389, 3.931, 8.837], [5.33, 7.594, 10.914], [8.349, 1.547, 9.183], [6.999, 3.272, 10.62], [0.014, 5.298, 12.062], [8.266, 9.746, 12.793], [9.216, 4.729, 6.194], [3.746, 9.859, 6.661], [6.428, 7.874, 8.522], [5.076, 3.48, 6.032], [2.205, 9.547, 6.12], [0.645, 10.102, 5.965], [0.906, 2.618, 6.295], [0.977, 9.071, 8.932], [0.717, 1.18, 5.493], [4.694, 4.426, 10.212], [3.995, 2.358, 6.561], [5.842, 6.102, 6.6], [2.51, 2.918, 6.169], [4.596, 0.791, 8.944], [4.521, 1.046, 10.529], [0.59, 2.769, 7.915], [10.373, 3.712, 5.618], [2.225, 9.543, 11.304], [10.183, 8.895, 5.269], [6.222, 7.461, 13.438], [6.149, 1.112, 12.778], [4.622, 5.625, 12.561], [9.888, 4.57, 23.822], [6.542, 8.985, 20.032], [8.04, 4.731, 20.425], [3.005, 3.59, 20.018], [1.139, 0.435, 24.115], [6.388, 8.344, 25.212], [2.884, 3.097, 25.214], [6.388, 9.818, 23.823], [1.215, 3.228, 21.74], [9.906, 2.274, 21.543], [6.387, 1.845, 23.629], [1.249, 0.709, 22.008], [2.909, 6.126, 20.091], [4.636, 1.801, 25.587], [1.137, 1.806, 25.587], [4.672, 0.704, 21.464], [6.39, 2.118, 21.442], [9.887, 3.099, 25.214], [2.889, 9.82, 23.828], [9.89, 7.414, 21.547], [6.384, 3.096, 25.214], [9.396, 6.314, 19.81], [1.138, 7.054, 25.588], [9.89, 8.348, 25.216], [4.68, 9.702, 19.962], [2.888, 1.848, 23.629], [6.428, 6.094, 20.104], [4.637, 0.434, 24.114], [4.635, 5.682, 24.107], [8.294, 10.009, 20.314], [6.39, 7.094, 23.625], [4.642, 5.977, 22.003], [8.133, 1.801, 25.585], [1.05, 10.024, 20.402], [8.296, 2.688, 16.905], [2.933, 2.139, 21.463], [8.138, 7.051, 25.581], [1.137, 5.687, 24.111], [6.437, 7.457, 21.539], [1.133, 4.248, 25.641], [4.692, 3.232, 21.804], [8.638, 5.136, 17.67], [8.629, 9.941, 18.026], [4.636, 4.242, 25.635], [1.34, 4.7, 20.228], [1.009, 5.962, 21.849], [9.893, 1.85, 23.63], [2.888, 8.346, 25.214], [9.862, 3.785, 20.139], [9.914, 0.877, 20.136], [9.917, 7.442, 17.503], [8.015, 0.708, 21.95], [8.136, 4.243, 25.636], [8.191, 5.97, 22.014], [9.89, 9.82, 23.827], [9.957, 8.832, 20.014], [6.399, 3.58, 19.949], [6.386, 4.568, 23.822], [2.866, 7.46, 21.539], [1.106, 8.525, 21.866], [4.639, 7.049, 25.581], [2.886, 7.097, 23.627], [9.898, 7.1, 23.628], [4.628, 8.165, 18.4], [8.136, 5.682, 24.11], [2.776, 8.989, 20.041], [2.884, 4.57, 23.826], [8.137, 0.432, 24.114], [4.64, 9.491, 25.639], [8.136, 9.492, 25.64], [1.14, 9.496, 25.644], [4.687, 4.796, 20.331], [4.519, 0.594, 18.4], [7.199, 7.815, 17.025], [6.832, 4.36, 15.341], [8.205, 8.533, 21.818], [8.406, 4.314, 15.933], [6.985, 1.114, 19.538], [7.878, 9.03, 15.141], [10.038, 5.814, 13.838], [1.8, 9.551, 14.01], [10.222, 9.362, 15.76], [6.604, 0.494, 16.603], [5.556, 2.857, 17.382], [2.572, 6.931, 16.944], [2.853, 1.114, 17.802], [4.171, 6.746, 17.453], [4.494, 5.214, 18.263], [8.783, 8.711, 16.831], [6.81, 1.765, 17.715], [6.282, 8.08, 15.208], [3.009, 0.409, 16.026], [8.074, 3.256, 21.837], [0.776, 5.262, 18.343], [0.571, 1.419, 15.036], [9.566, 4.009, 14.479], [2.703, 2.758, 17.448], [1.175, 0.142, 17.558], [1.037, 6.213, 14.491], [5.127, 9.3, 15.231], [5.222, 6.676, 15.894], [2.317, 1.087, 19.685], [4.653, 8.467, 21.644], [1.214, 10.455, 15.577]]}, "run_times": ["melt and quench of 2 cells with the learned potential PET-MAD, 64 runs (176 atoms): 2,081 to 5,469 s each on 4 vCPUs (AMD EPYC, Intel Xeon).", "r²SCAN relaxation, 127 runs (176 atoms): 154 to 815 s each on 16 vCPUs (AMD EPYC, Intel Xeon).", "HSE06 single point, 4 runs (176 atoms): 682 to 804 s each on 16 vCPUs (AMD EPYC, Intel Xeon)."]}